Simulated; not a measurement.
{"material": "amorphous Ge₁₉As₁₀Te₇₁", "family": "selector and phase-change alloys", "design": {"base": "Te", "second": "As", "second_percent": 10, "third": "Ge", "third_percent": 19, "fourth": null, "fourth_percent": 0}, "nominal_atomic_percent": {"As": 10.0, "Ge": 19.0, "Te": 71.0}, "method": "A learned potential (a NEP) cooled 6 melts of about 100 atoms (starting temperature 1200 K) at 0.7 K/ps, under 0.3 GPa, and another, PET-MAD, annealed them. r²SCAN+rVV10 then relaxed each glass's atoms and volume at 0 K. The melts were cooled under a load, which was chosen to bring six trial glasses near their measured densities. So fast a quench leaves more disorder than a real glass has, and the composition may really crystallise or unmix. The cells were relaxed in r²SCAN+rVV10 at one k-point, without spin, first by VASP and then more tightly by our DFT code, which moved a cell's atoms by up to 1.19 Å. The density, the neighbours, the spectrum and HSE06's levels are our DFT code's, of the cells as it left them. The moduli, the formation energy and any dielectric constant are VASP's, of the cells as VASP had left them. A cell counts as relaxed if no force is over 0.15 eV/Å. A learned potential proposes how the ions follow a strain or a field, and directions in which it slides are pinned. That can leave one cell's modulus a fifth too high. The moduli are Voigt's averages, an upper bound. Neighbours are counted within 0.4 Å of the sum of their covalent radii but not across four-membered rings, and their means are over the atoms. The mean bond length averages each kind of bond's median. The formation energy is from the elements' crystals and molecules, whose runs had their own cutoff and k-meshes, with no correction. The electrons' responses are plain r²SCAN's. The spectrum is our DFT code's, of independent electrons on a 2×2×2 mesh, with the empty bands raised by HSE06's shift. Tauc's line is fitted where α is 100,000 to 400,000 per cm. The index is at 1550 nm, from that spectrum alone. The index leaves out the defects' absorption, below the Tauc gap or under 0.25 eV in r²SCAN. From that cut up to the foot of the range of Tauc's fit, or to 0.2 eV above the cut if that is higher, ε₂ is capped by a curve of Tauc's form, (1 − cut/E)², which is scaled to meet the spectrum there, so that ε₂ falls to zero with no step. That shape is a choice. The index's standard error holds the cut and the cap still. A nearly gapless cell's index can be a fifth from the others'. The gap between a cell's HSE06 levels is left out where its gap at Γ in r²SCAN+rVV10 is under 0.25 eV, as such a cell may have a lower state with spin. In plain r²SCAN the mean gap of the cells whose HSE06 gaps are given is 0.50 eV at Γ, but 0.37 eV on the spectrum's mesh, so a gap at Γ can overstate a cell's band gap.", "check_against_measurements": {"summary": "Against measurements on chalcogenide films and glasses, this method's mean error, and its root-mean-square error in a change, were: density 3% low and 4% (32 cases, and 1 with no value); Young's modulus 14% low and 20% (32 cases); index 7% high and 11% (18 cases); dielectric constant κ 4% high and 24% (8 cases, and 2 with no value); Tauc gap 22% low and 29% (27 cases). Over amorphous materials of all sorts, they were 1% high and 2% for 50 bond lengths, and 1% high and 13% for 53 coordination numbers. Between like materials the Tauc gap did no better than predicting no change. There were too few cases to judge dielectric constant κ. No formation energy or thermal conductivity was compared. The check didn't have the cap on the spectrum, or our DFT code's relaxation, spectra and levels, so the errors with those are untested.", "properties": {"density": {"bar": "met", "least_change_taken_as_resolved": "10%"}, "Young's modulus": {"bar": "missed, with an error in a change of 20%, against a bar of 13% and 44% for predicting no change", "least_change_taken_as_resolved": "22%"}, "refractive index": {"bar": "missed, with an error in a change of 11%, against a bar of 3.5% and 22% for predicting no change", "least_change_taken_as_resolved": "13%"}, "mean bond length": {"bar": "missed, with an error in a change of 2.7% among films, against a bar of 2% and 22% for predicting no change", "least_change_taken_as_resolved": "4%"}, "mean coordination number": {"bar": "missed, with an error in a change of 13% (15% among films), against a bar of 10% and 69% for predicting no change", "least_change_taken_as_resolved": "17%"}}, "failed": {"Tauc gap, between like materials": "an error in a change of 29%, against a bar of 9% and 24% for predicting no change"}}, "density_g_per_cm3": {"mean": 5.39, "standard_error": 0.031, "cells": 6}, "youngs_modulus_gpa": null, "refractive_index": {"mean": 4.257, "standard_error": 0.072, "cells": 6}, "tauc_gap_ev": {"mean": 0.681, "standard_error": 0.046, "cells": 6}, "mean_coordination": {"mean": 2.57, "standard_error": 0.011, "cells": 6}, "mean_bond_length_angstrom": {"mean": 2.674, "standard_error": 0.004, "cells": 6}, "formation_energy_ev_per_atom": {"mean": 0.078, "standard_error": 0.002, "cells": 6}, "reuss_lower_bound_on_youngs_modulus_gpa": null, "neighbours": {"As": {"As": {"number": 0.4, "median_distance_angstrom": 2.506}, "Ge": {"number": 0.45, "median_distance_angstrom": 2.495}, "Te": {"number": 2.2, "median_distance_angstrom": 2.649}}, "Ge": {"As": {"number": 0.237, "median_distance_angstrom": 2.495}, "Ge": {"number": 0.14, "median_distance_angstrom": 2.514}, "Te": {"number": 3.439, "median_distance_angstrom": 2.629}}, "Te": {"As": {"number": 0.31, "median_distance_angstrom": 2.649}, "Ge": {"number": 0.92, "median_distance_angstrom": 2.629}, "Te": {"number": 0.939, "median_distance_angstrom": 2.82}}}, "spectrum": {"note": "Near and below the gap it includes the defect states that so fast a quench leaves. There one cell's transition can dominate, and so coarse a mesh can exaggerate it.", "photon_energy_ev": [0.2, 0.7, 1.2, 1.7, 2.2, 2.7, 3.2, 3.7], "epsilon_2": [0.0, 2.568, 6.913, 12.245, 15.026, 15.333, 13.712, 11.844]}, "each_cells_hse06_gap_between_levels_at_gamma_ev": [0.727, 0.662, null, 0.982, 0.542, 0.943], "hse06_shift_of_the_spectrum_ev": 0.317, "each_cells_refractive_index": [4.361, 4.439, 4.101, 4.127, 4.436, 4.062], "notes_on_the_results": {"why_null": "Values of youngs_modulus_gpa and reuss_lower_bound_on_youngs_modulus_gpa that aren't known to be sound are left out.", "remarks": ["Cell 2 gave no response to a field. As VASP had left it, its gap in r²SCAN is under 0.25 eV, which is too narrow for a finite field.", "Cell 3 gave no response to a field. As VASP had left it, its gap in r²SCAN is under 0.25 eV, which is too narrow for a finite field.", "Cell 4 gave no response to a field. As VASP had left it, its ε∞ was very uneven or far too large, as a level in the gap can make it, and is left out.", "HSE06's highest filled and lowest empty levels at Γ may be a defect's.", "HSE06's shift is how much further apart it puts the six levels on each side of the gap, on average, than r²SCAN does.", "Tauc's line is fitted to the cells' mean r²SCAN spectrum of independent electrons, raised by HSE06's shift, where α is 100,000 to 400,000 cm⁻¹.", "The cells that have a spectrum have a mean density of 5.390 g/cm³.", "These cells' mean spectrum absorbs at the index's wavelength (α is about 30,000 cm⁻¹, before any cap), so that figure is the real part.", "The index depends on the place and the shape of its cut. With a linear ramp from 0.2 eV below the cut to 0.2 eV above it, in place of the cap, it would be 4.274."]}, "run_times": ["melt and quench on a learned NEP in LAMMPS, and an anneal on PET-MAD-S 1.6, 6 runs (100 atoms): 865 to 895 s each on 4 vCPUs (AMD EPYC).", "r²SCAN+rVV10 relaxation in our DFT code, 6 runs (100 atoms): 81 to 244 s each on 8 vCPUs (AMD EPYC).", "r²SCAN optical spectrum and HSE06 levels in our DFT code, 6 runs (100 atoms): 126 to 303 s each on 16 vCPUs (AMD EPYC, Intel Xeon)."]}